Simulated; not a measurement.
{"formula": "Ba3NiGe2O8", "space_group": "P-3m1", "property": "magnetic ground state among collinear orders", "method": {"name": "r²SCAN+U (U = 2.4 eV on Ni)", "program": "dft", "known_error": "On oxides and halides with a U in our tests, it told rightly whether a magnet has a net moment or is an antiferromagnet in 158 of 184, missed measured ordered moments by 0.3 μB on average, and gave an order to 10 of 11 that really have none. Its competing phases and elements may have used one too. Put on one zero, their energies agreed within 0.13 meV per atom in nine of ten, but about one magnetic run in fifty ended in another state."}, "notes": ["The moments are spins alone, and a site's is that within a sphere whose radius is about 0.4 of its atom's shortest bond.", "In our tests on oxides of divalent Mn or Ni, the gap in r²SCAN with a U was mostly too narrow, by up to 1.8 eV.", "The nearest spins form triangles, whose three spins can't all be opposed. So a non-collinear order, which this search leaves out, may be lower."], "caution": "Some of these results are doubtful; see the notes after them.", "structure": {"cell": {"a": 5.706, "c": 7.383}, "sites": [["Ba", "1a", 0, 0, 0], ["Ba", "2d", "1/3", "2/3", 0.3414], ["Ni", "1b", 0, 0, 0.5], ["Ge", "2d", "1/3", "2/3", 0.7726], ["O", "2d", "1/3", "2/3", 0.0049], ["O", "6i", 0.1679, 0.8321, 0.6794]], "relaxed_in": "r²SCAN+U (U = 2.4 eV on Ni)", "starting_structure": "a calculated one from the Alexandria database"}, "values": {"magnetic_order": "antiferromagnetic", "kind_of_order_is_decided_in_this_method": true, "net_moment_μB_per_formula_unit": 0.0, "site_moments_μB": {"Ni": [1.75, -1.75]}, "list_of_orders": [{"order": "the ground state's order (spins opposed in 2/3 of the Ni–Ni pairs at 5.71 Å and none at 7.38 Å)", "energy_meV_per_magnetic_atom": -2.6}, {"order": "spins opposed in 2/3 of the Ni–Ni pairs at 5.71 Å and all at 7.38 Å", "energy_meV_per_magnetic_atom": -2.6}, {"order": "parallel spins", "energy_meV_per_magnetic_atom": 0}, {"order": "spins opposed in none of the Ni–Ni pairs at 5.71 Å and all at 7.38 Å", "energy_meV_per_magnetic_atom": 0.0}]}, "ground_state": {"method": "r²SCAN+U", "program": "dft", "energy_above_hull_meV_per_atom": 31}, "notes_on_the_results": {"notes": ["By their coarse meshes of k-points, the list's energies can be several meV off.", "Spins are opposed in 2/3 of the Ni–Ni pairs at 5.71 Å and in none at 7.38 Å. The spins form alternating (100) layers, 4.9 Å apart.", "This is the lowest state found from five collinear starts. The list's distances and energies, per Ni, are from rougher runs with fewer k-points, on the structure relaxed from parallel spins. With the full k-points, and relaxed only where that promised a gain, this state lies 2.6 meV per Ni below parallel spins. Relaxing this order promised next to no gain, so its structure is the one to which the parallel start relaxed. The list leaves out the state without moments, which lies at +2645."]}}